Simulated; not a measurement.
{"formula": "TlAsTeO6", "space_group": "P312", "property": "refractive index and optical absorption", "method": {"name": "r²SCAN by independent particles, moved to HSE06's gap, without excitons, local fields, phonons or spin–orbit coupling", "program": "dft", "known_error": "In our tests on 54 crystals with direct gaps over 1.2 eV, it missed the refractive index measured below the gap by 3% on average, while Abbe numbers were about a quarter too high, and absorption near the edge was often only half the measured."}, "notes": ["If p, d or f levels of Tl and Te form a band edge, spin–orbit coupling mixes them, which can shrink the spread between polarisations.", "The onsets share the error of HSE06's gap. In our tests on 150 semiconductors to which it gave 1 to 4 eV, HSE06 missed the measured gap by 0.3 eV on average, and was up to about 1 eV too narrow in ionic ones.", "The remaining notes are on the crystal's structure and ground state.", "The gap in r²SCAN is typically 20 to 30% too narrow, by our tests."], "structure": {"cell": {"a": 5.027, "c": 6.372}, "sites": [["Tl", "1a", 0, 0, 0], ["As", "1d", "1/3", "2/3", 0.5], ["Te", "1f", "2/3", "1/3", 0.5], ["O", "6l", 0.0132, 0.3887, 0.6669]], "relaxed_in": "r²SCAN", "starting_structure": "a calculated one from the Alexandria database"}, "values": {"refractive_index_at_long_wavelengths": 1.91, "electronic_permittivity": 3.63, "refractive_index_at_589_nm": 1.95, "birefringence_at_long_wavelengths": 0.012, "birefringence_at_589_nm": 0.001, "abbe_number": 25, "onset_of_direct_absorption_at_1_per_μm_eV": 3.5, "onset_above_band_gap_eV": 0.27, "onset_of_direct_absorption_at_10_per_μm_eV": 4.72, "direct_absorption_at_589_nm_per_μm": 0, "efficiency_of_an_ideal_solar_cell_0.5_μm_thick_by_direct_absorption_percent": 1.1}, "ground_state": {"method": "r²SCAN", "program": "dft", "energy_above_hull_meV_per_atom": 0, "magnetic_order": "none"}, "notes_on_the_results": {"notes": ["Every transition is moved up by 0.71 eV, which makes the least direct gap 3.47 eV, as in HSE06. The band gap in HSE06 is 3.23 eV, and without phonons nothing is absorbed between the two.", "The transition across r²SCAN's least direct gap, at A, is allowed: its Kane energy 2|p|²/m is 2.57 eV, as a mean over polarisations (0.00 across c and 7.7 along c).", "Some polarisation reaches 1 per μm at 3.47 eV, and at 4.36 eV all of them do, a spread of 0.89 eV. By axis, it is first reached at 4.36 eV across c and 3.47 eV along c.", "Up to 10 eV, the mean ε₂, smoothed by 0.1 eV, has 5 peaks, of which the lowest in energy and the most prominent are 1.8 at 5.1 eV, 2.7 at 5.9 eV, 3.4 at 6.5 eV and 3.8 at 8.7 eV."]}, "run_times": {"this_property": ["HSE06 single point with band energies (9 atoms, 81 k-points, bands at 5 k-points): 30 s on 16 vCPUs (Intel Xeon).", "r²SCAN single point with independent-particle optics (9 atoms, 150 k-points, 75-point k-mesh for the optics, 70 bands, k·p interpolation between the k-points): 40 s on 4 vCPUs (Intel Xeon).", "r²SCAN single point with independent-particle optics (9 atoms, 150 k-points, 1 k-point for the optics, 16 empty bands): 17 s on 4 vCPUs (Intel Xeon).", "Together these used 12 vCPU-minutes."]}}